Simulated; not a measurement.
{"formula": "NdRh3B2", "space_group": "P6/mmm", "property": "plasma frequency and Fermi velocity", "method": {"name": "r²SCAN", "program": "Our DFT code and BoltzTraP2 26.3.1", "known_error": "In our tests on 28 metals, its plasma frequencies missed the measured ones by 13% in the median and were mostly too high, most of all in the magnets Fe and FeSn, at 1.7 and 2.6 times the measured."}, "notes": ["BoltzTraP2 interpolated the bands from 209 irreducible k-points. The sums over the Fermi surface are at 300 K, without spin–orbit coupling. The plasma frequency is Drude's, unscreened. All electrons are taken to have one mean free path λ, which isn't calculated. Correlations that make electrons heavier are left out.", "The remaining notes are on the crystal's structure and ground state.", "Nd is calculated as trivalent, with its 4f electrons held in the core, so their moment and levels are left out. Its PAW file is pslibrary's, regenerated with an added f projector that was set by agreement with VASP."], "values": {"plasma_frequency_eV": 4.81, "rms_fermi_velocity_1e5_m_per_s": 5.06, "resistivity_times_mean_free_path_1e-16_ohm_m2": 11.9, "lowest_plasma_frequency_eV": 3.18, "highest_plasma_frequency_eV": 7.0, "resistivity_times_mean_free_path_along_best_axis_1e-16_ohm_m2": 5.91, "resistivity_times_mean_free_path_along_worst_axis_1e-16_ohm_m2": 24.1}, "structure": {"cell": {"a": 5.458, "c": 3.124}, "sites": [["Nd", "1a", 0, 0, 0], ["Rh", "3g", 0.5, 0, 0.5], ["B", "2c", "1/3", "2/3", 0]], "relaxed_in": "r²SCAN", "starting_structure": "a measured one from the Crystallography Open Database"}, "ground_state": {"method": "r²SCAN", "program": "our DFT code", "energy_above_hull_meV_per_atom": 13, "magnetic_order_without_4f_moments": "none"}, "notes_on_the_results": {"notes": ["The plasma frequency is 3.18 eV in the ab plane and 7.00 along c, with a root mean square of 4.81. On their own k-mesh, these sums have 0.46 states per eV and atom at the Fermi level.", "The resistivity times λ is 24.1 × 10⁻¹⁶ Ω m² in the ab plane and 5.91 along c, with a harmonic mean of 11.9."]}, "run_times": {"this_property": ["Our DFT code, r²SCAN single point with band energies, 3 runs (6 atoms, 637 k-points): from 9 s (bands at 96 k-points) to 31 s (bands at 320 k-points) on 4 vCPUs, summing to 52 s.", "BoltzTraP2, band interpolation and Boltzmann transport, 2 runs (6 atoms, 5 bands): 13 s (96 irreducible k-points) and 13 s (209 irreducible k-points) on 4 vCPUs (AMD EPYC).", "Together these used 5.2 vCPU-minutes."]}}